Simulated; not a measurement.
{"formula": "Na3AgH4", "space_group": "Pmn2_1", "property": "spin–orbit splittings at the band edges", "method": {"name": "r²SCAN with spin–orbit coupling", "program": "dft", "known_error": "In our tests on 11 semiconductors with no atom heavier than tellurium, r²SCAN's split-off energies were typically 5% under the measured ones (in Carrier and Wei, arXiv:cond-mat/0403409), while its gaps are usually too narrow, and its spin splittings have had only one test against measurement (Sakano et al., arXiv:1205.3005)."}, "notes": ["The bands, and so the gap, were made self-consistent with spin–orbit coupling, with no atom moved.", "Coordinates of k are in the reciprocal axes of the conventional cell.", "The remaining notes are on the crystal's structure and ground state.", "The gap in r²SCAN is typically 20 to 30% too narrow, by our tests."], "values": {"r²SCAN_gap_without_the_coupling_eV": 2.96, "r²SCAN_gap_with_the_coupling_eV": 2.95, "valence_top_at": "Γ", "conduction_bottom_at": "near k = (0, 0.13, 0)", "valence_spin_splitting_meV": 0, "valence_spin_splitting_coefficient_α_eV_Å": "under 0.05", "conduction_spin_splitting_meV": 16}, "structure": {"cell": {"a": 7.009, "b": 6.101, "c": 5.585}, "sites": [["Na", "2a", 0, 0.1267, 0], ["Na", "4b", 0.2453, 0.3253, 0.4985], ["Ag", "2a", 0, 0.8136, 0.4972], ["H", "2a", 0, 0.1043, 0.5884], ["H", "2a", 0, 0.8023, 0.1703], ["H", "4b", 0.2228, 0.684, 0.5931]], "relaxed_in": "r²SCAN", "starting_structure": "a calculated one from the Alexandria database"}, "ground_state": {"method": "r²SCAN", "program": "dft", "energy_above_hull_meV_per_atom": 42, "magnetic_order": "none"}, "notes_on_the_results": {"notes": ["Without the coupling, neither edge is a threefold level that lies clear of the other bands, so no split-off energy is given.", "Spins at the valence edge: the band's two branches lie within 1 meV of each other. Near Γ they have no splitting that is linear in k, or one with a coefficient under 0.05 eV Å. The fit gives about 0.049, which is too small to be resolved here.", "Spins at the conduction edge: the band's two branches lie 16 meV apart. The edge lies 0.129 Å⁻¹ from Γ, where time reversal makes them meet, and 17 meV lower than the band there. That is more than the splitting, so the edge has been moved by something else, and no linear coefficient describes it. Close to Γ the band's branches part by 2αk, with α of 0.06 eV Å across [0 0 1] and next to nothing along it, which doesn't count as the edge's."]}, "run_times": {"this_property": ["r²SCAN+SOC single point with band energies (16 atoms, 48 k-points, with a search for the band edges over many further k-points): 35 s on 16 vCPUs (Intel Xeon)."]}}